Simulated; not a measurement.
{"formula": "Tb2Sn2O7", "space_group": "Fd-3m", "property": "band gap under pressure", "method": {"name": "r²SCAN, from cells of slightly less and more volume with the shape and atoms relaxed, at 0 K", "program": "our DFT code", "known_error": "In our tests of r²SCAN on nine mostly stiff crystals without moments, the gap's dE/d ln V was on average 1.0 eV from the measured one and its dE/dP 7 meV per GPa, though a soft crystal's error per GPa can be many times that; none of those tests used our PAW files with 4f in the core."}, "notes": ["With 4f held in the core, the band edges are those of the other electrons, and the real crystal may have a 4f level between them.", "The slopes leave out spin–orbit coupling, which can change them.", "The remaining notes are on the crystal's structure and ground state.", "Tb is calculated as trivalent, with its 4f electrons held in the core, so their moment and levels are left out. Its PAW file is pslibrary's, regenerated with an added f projector that was set by agreement with VASP.", "Tb's filled 4f level can really lie above the anions' bands, and narrow the gap greatly.", "The gap in r²SCAN is usually too narrow, unless a real 4f level lies inside it.", "The ground state's values with spin–orbit coupling are our DFT code's without it, plus the changes that VASP finds in r²SCAN, since our DFT code can't add it with our PAW files that hold 4f electrons in the core."], "values": {"gap_slope_with_pressure_meV_per_GPa": 38.4, "gap_slope_with_log_volume_eV": -7.28, "least_direct_gap_slope_with_log_volume_eV": -7.28, "hydrostatic_bulk_modulus_GPa": 189}, "structure": {"origin_choice": 2, "cell": {"a": 10.417}, "sites": [["Tb", "16c", 0, 0, 0], ["Sn", "16d", 0.5, 0.5, 0.5], ["O", "8a", 0.125, 0.125, 0.125], ["O", "48f", 0.4128, 0.125, 0.125]], "relaxed_in": "r²SCAN", "starting_structure": "a calculated one from the Materials Project"}, "ground_state": {"method": "r²SCAN", "program": "our DFT code", "energy_above_hull_meV_per_atom": 0, "band_gap_eV": 3.61, "band_gap_with_spin_orbit_eV": 3.6, "magnetic_order_without_4f_moments": "none"}, "notes_on_the_results": {"notes": ["With 2% less and more volume (steps of 0.02 in ln V), and the shape and atoms relaxed, the pressure changes by +3.95 and −3.62 GPa, which is a bulk modulus of 189 GPa.", "The r²SCAN gap changes by +145 meV when squeezed and by −147 meV when stretched, so dE/d ln V is −7.28 eV and dE/dP is 38.4 meV per GPa.", "The gap stays direct, so the least direct gap has nearly the same slope."]}, "run_times": {"this_property": ["Our DFT code, r²SCAN relaxation in a fixed cell, 3 runs (22 atoms, 5×5×5 k-mesh): from 6 s (1 step) to 11 s (3 steps) on 16 vCPUs (AMD EPYC), summing to 24 s.", "Our DFT code, r²SCAN single point with band energies, 3 runs (22 atoms, bands at 8 k-points): from 13 s (3×3×3 k-mesh) to 15 s (4×4×4 k-mesh) on 4 vCPUs (AMD EPYC), summing to 42 s.", "Together these used 9.2 vCPU-minutes."]}}